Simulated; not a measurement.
{"formula": "Mg30CoHfO32", "space_group": "P4/mmm", "property": "orbital make-up of the electronic states", "method": {"name": "r²SCAN+U (U = 2.3 eV on Co), with Löwdin's projections of the states", "program": "our DFT code", "known_error": "In our tests on eleven compounds of Cr to Ni, VASP's U, which acts on other orbitals than our DFT code's, gave the d states 1 to 9 points more of the valence edge, in one made the lowest empty state another band's, and moved the d states' centre up by up to 0.4 eV and the anion's p down by up to 0.6 in the five where those were compared, while another choice of orbitals often changes a share by 10 to 60% of itself."}, "notes": ["Our DFT code projects the states on free atoms' orbitals, made orthogonal by Löwdin's method, and our own script averages over energy, so counts and shares are approximate.", "A shell's centre is the mean energy of the middle 80% of its filled states, over all its element's atoms, and its marks are the means around their 10% and 90% points. Its count includes its share of the bonds, so a formally empty shell has one too.", "What a shell has below the lowest energy that is counted, as in the 2s bands of N, O and F, is left out, so its count can be short.", "Energies are from the valence-band top, and states are counted down to −12 eV. A shell may have gaps between its marks, so its centre is a mean and needn't be a level. Weight in a distant band can pull a mark far out, and the centre too.", "The U lowers the filled states of the shell that it acts on and raises the empty ones, so these figures depend on its size.", "The shares of the highest filled and the lowest empty state are means over any states that are degenerate with them. Those within 0.3 eV can differ, since a flatter band nearby can outweigh that state.", "These states are calculated without spin–orbit coupling, which would split Hf 5d.", "The remaining notes are on the crystal's structure and ground state.", "r²SCAN+U can choose the wrong magnetic order, or give one to a crystal that really has none."], "caution": "Some of these results are doubtful; see the notes after them.", "structure": {"cell": {"a": 8.456, "c": 8.468}, "sites": [["Mg", "1a", 0, 0, 0], ["Mg", "1c", 0.5, 0.5, 0], ["Mg", "2e", 0, 0.5, 0.5], ["Mg", "2f", 0, 0.5, 0], ["Mg", "4j", 0.2484, 0.2484, 0], ["Mg", "4k", 0.2411, 0.2411, 0.5], ["Mg", "8s", 0.2467, 0, 0.2515], ["Mg", "8t", 0.2451, 0.5, 0.2456], ["Co", "1b", 0, 0, 0.5], ["Hf", "1d", 0.5, 0.5, 0.5], ["O", "2g", 0, 0, 0.2378], ["O", "2h", 0.5, 0.5, 0.2415], ["O", "4i", 0, 0.5, 0.248], ["O", "4l", 0.2519, 0, 0], ["O", "4m", 0.2626, 0, 0.5], ["O", "4n", 0.2498, 0.5, 0], ["O", "4o", 0.2477, 0.5, 0.5], ["O", "8r", 0.2505, 0.2505, 0.2508]], "relaxed_in": "r²SCAN+U (U = 2.3 eV on Co)", "starting_structure": "a calculated one from the Materials Project"}, "values": {"filled_shells": {"Co 3d": {"electrons_per_atom": 7.9, "centre_eV": -2.54, "lower_mark_eV": -5.4, "upper_mark_eV": -1.8}, "Hf 5d": {"electrons_per_atom": 2.4, "centre_eV": -5.86, "lower_mark_eV": -9.6, "upper_mark_eV": 0.0}, "O 2p": {"electrons_per_atom": 5.5, "centre_eV": -7.1, "lower_mark_eV": -9.0, "upper_mark_eV": -5.8}}, "shares_within_0.3_eV_of_the_valence_band_top_percent": {"Hf 5d": 78, "O 2p": 17, "the rest": 5}, "shares_within_0.3_eV_of_the_conduction_band_bottom_percent": {"O 2p": 3, "the rest": 97}, "shares_of_the_highest_filled_state_percent": {"Hf 5d": 78, "O 2p": 17, "the rest": 4}, "shares_of_the_lowest_empty_state_percent": {"O 2p": 1, "the rest": 99}, "other_spins_edge_below_the_valence_band_top_eV": 1.79, "other_spins_edge_above_the_conduction_band_bottom_eV": 0.07, "top_and_bottom_have_opposite_spins": false}, "ground_state": {"method": "r²SCAN+U", "program": "our DFT code", "energy_above_hull_meV_per_atom": 92, "magnetic_order": "ferromagnetic", "kind_of_order_is_decided_in_this_method": false}, "notes_on_the_results": {"notes": ["The rest of the states lies in shells that aren't named, such as most elements' outer s, or in no orbital, as between the atoms. At the conduction-band bottom it is so large that the named shells are a poor description. Most metals' empty p shells aren't projected on, so their neighbours' counts and shares take in part of that weight.", "The remaining notes are on the crystal's structure and ground state.", "The lowest calculated mixture of competing phases rests on the fitted energy of Co, with which that metal's compounds are usually off by 0.1 eV for each of its atoms, and seldom by over 0.3. Alloys and other metal-rich compounds of Co are left out in r²SCAN+U, and one of them might lower the mixture.", "The magnetic order is undecided, since the lowest states are too close to rank with confidence. The spins lie 8.4 Å or more apart and hardly couple, so they would be paramagnetic at all but the lowest temperatures.", "A distortion to a lower symmetry strains the crystal by up to 0.2% and shifts atoms by up to 0.04 Å, which is averaged out in the structure that is given.", "The electrons with a U may settle in several states, and this is the lowest that a search found in this cell.", "The ground state's band edges weren't searched for again with spin–orbit coupling, so its gap with that may be too wide.", "The crystal has moments on Hf, which has no U, and in our tests on such compounds so narrow a gap in r²SCAN+U was typically a seventh of HSE06's."]}, "run_times": {"this_property": ["Our DFT code, r²SCAN+U single point with density of states (64 atoms, 4×4×4 k-mesh, 7×7×7 k-mesh for the density of states, spin-polarised): 18 min on 16 vCPUs (Intel Xeon)."]}}